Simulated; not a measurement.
{"film": "amorphous InGaZnO₄", "defect": "an oxygen vacancy", "series": "Oxygen vacancies in amorphous InGaZnO₄, from site to site", "method": "Plane-wave PAW DFT in our DFT code, at the one k-point (¼, ¼, ¼) and at the film's own fixed lattice. r²SCAN found the structures, with the middle of a smooth cutoff at 330 eV in the searches and then at 540 eV. HSE06, DD-PBE0 and HISS are single points at those structures, at 510 eV. DD-PBE0 has 1/ε∞ = 0.276 of exact exchange, by the film's calculated ε∞, and HISS is a double range-separated hybrid. An even number of electrons was relaxed without spin, and then tested for a lower magnetic state in r²SCAN, but in the hybrids only at saddles with a narrow gap. \"HSE06, relaxed\" is no single point, but has each structure converged again in HSE06. At each charge DFT relaxed starting structures about the site, and for a full shell that stayed there a learned potential proposed more. The lowest form at the site was taken, which needn't be the lowest in the cell. Where hops were searched, it then settled, step by step, into any lower minimum that it reaches with its electrons kept, either over less than 0.2 eV or, if that minimum is no hop away, by a way no higher than its lowest hop. Values are for the settled form unless they say otherwise. A vacancy lies at that O site of the perfect film which is left over when all O are matched to those by the least movement, so it can move while trapped electrons stay on some of the same metals. An ionised one often settles at another site, and its main level then includes that move. Annealing, which wasn't done, would let an ionised one find lower sites and the glass close up further about it, and so raise its levels. A formation energy has the Fermi level at the conduction edge, counts O from ½O₂ and H from ½H₂ at rest, and has Kumagai and Oba's correction for a charge's images. A level (q/q′) is the Fermi level at which those charges tie. Levels are counted from the same method's conduction edge in the perfect cell, with its atoms at rest, so a negative one is in the gap and a positive one in the band. That edge is at Γ, from a 2×2×2 mesh. Electrons that spread over more than a quarter of the atoms are the band's, and give no value. Atoms' shares and charges, lengths and harmonic wavenumbers are r²SCAN's. A free energy adds the ideal gas and three modes for each atom that comes or goes, and no other change in the film's vibrations or edges. To see whether the glass itself had relaxed, each full shell's form was undone, with any missing O put back in the best of up to 25 holes. A form one hop away wasn't, and may include such a gain. It's the end of one of the lowest few hops, and others may end lower. In, Ga and Zn count as bonded to O within 2.65, 2.35 and 2.5 Å, and to H within 2.45, 2.2 and 2.25. A bond to O is broken or made if it passes that by 0.15 Å on both sides. Coordinates are in Å from the O, the vacant site, the H or the middle of two H.", "film's_making": "The film is modelled by 8 cubic, periodic and stoichiometric cells of 168 atoms, with no surface and no hydrogen of their own. A learned potential cooled each from a melt, at 10 K/ps from 1,900 to 700 K, at no pressure. r²SCAN relaxed the cells to zero pressure, though a cube keeps a shear stress of about 1 GPa, and aged them: it put a vacancy (neutral, and +2) or a proton at each O, or a hydride beside each metal atom, relaxed, undid that and relaxed again, and kept any form that was over 0.04 eV lower with no O–O or metal–metal bond. A wider search can still find lower ones. A sputtered or ALD film isn't made so, and its structure may differ.", "known_errors": "At 34 sites r²SCAN's search was repeated with twice the effort and another seed. Of their 60 forms, 49 kept their energy within 0.05 eV. Seven came out lower, by up to 0.4 eV (about 30% of r²SCAN's gap), and four higher, by up to 0.75. Forms in five compositions were relaxed again in cells eight times as large, in r²SCAN at the lower cutoff and with no new search. Some bare vacancies then gave their electrons to the band, and fell by 0.4 to 1.5 eV (30% of r²SCAN's gap or more), so the small cell can hold forms that a film wouldn't. They were all three neutral ones whose filled level lay within 0.3 eV of the conduction edge, three of 13 from there to 0.7, and seven of nine at +1 within 0.6, but none of 13 deeper forms. With electrons kept at the defect, 39 levels moved by 0.05 eV (root mean square; 4% of that gap), and 81 formation energies by 0.06, but 20 others, in which more than five atoms move over 0.5 Å, by 0.18 (15%). At the same structures, 16 r²SCAN levels differed in VASP by 0.04 eV, and 40 formation energies by 0.07 (root mean squares; 3 and 5% of the gap). From each method's conduction edge, 29 levels lay on average 0.57 eV higher in r²SCAN than in the RPA with G₀W₀'s edge, and 0.40 higher in HSE06 (19 and 14% of G₀W₀'s gap). DD-PBE0's and HISS's differed from the RPA's by 2 and 5% of it (root mean squares), though their gaps are 17% wider. Where the ionised vacancy barely stays at its site, how far it settles depends on the search. ", "lab_check": "We found no measured thermodynamic level or formation energy of this defect in an amorphous film, so those and their trends with composition are unchecked. In crystalline ZnO, each method makes the vacancy deep, with no stable +1 charge, as is observed. Its filled level's depth there was 32% (1.0 eV) less than its absorption peak's energy in HSE06, which misses our bar of 0.8 eV, and 9 to 11% less in DD-PBE0 and HISS. With no bar set, 53 neutral vacancies' filled levels in amorphous InGaZnO₄ were compared with the mean optical depths of states in two sorts of transistor, which were put down to vacancies only by comparison with DFT. On average HSE06's were 17 and 31% too shallow, DD-PBE0's 36 and 13% too deep, and HISS's within 15%. HSE06's gap of amorphous InGaZnO₄ is 21% under measured ones, and DD-PBE0's and HISS's are 8 to 9% over.", "cell": {"atoms": "In24 Ga24 Zn24 O96", "side_Å": 12.84, "film's_density_g/cm³": 5.84}, "site": "cell 5, site 92 (In3Ga), an O that was chosen at random, apart from its cell's others", "that_O_in_the_perfect_film": {"its_metals_(and_how_many_O_each_has)": "Ga at 1.83 Å (4 O), In at 2.11 Å (6 O), In at 2.18 Å (6 O), In at 2.27 Å (6 O)", "Bader_charge_e": -1.32, "electron's_potential_energy_over_the_mean_at_O_eV": -0.35, "atoms_within_3.5_Å_xyz": "O 0.00 0.00 0.00; Ga 1.01 -0.91 -1.23; In 0.20 1.42 1.54; In -1.60 -1.19 0.88; In -1.25 1.20 -1.47; O -0.06 -0.19 -2.61; O -2.75 0.32 -0.26; O -1.21 2.52 0.25; O -1.66 0.58 2.29; O 0.10 -2.14 2.01; O 2.56 0.07 -1.48; O 1.01 -2.68 -0.77; O 2.18 2.14 0.67; O -2.12 -2.39 -0.85; Ga 2.43 1.94 -1.20; O 1.22 0.25 3.09; O 0.80 2.70 -1.80"}, "cell's_gap_eV": {"r²SCAN": 1.36, "HSE06": 2.48, "DD-PBE0": 3.43, "HISS": 3.39, "HSE06, relaxed": 2.52}, "calculated_static_permittivity_in_the_correction": 13.1, "charges": [{"charge": "+2", "starting_structures": "29, of which 3 went to another place or bonding", "film's_change": {"furthest_move": "O by 0.91 Å", "move_over_0.5_Å": "2 O, 1 Zn, 1 Ga and 1 In", "bonds_broken": "2 Zn–O", "bonds_made": "1 In–O, 1 Ga–O and 1 Zn–O"}, "atoms_within_3.5_Å_xyz": "In 0.29 1.50 1.52; Ga 1.29 -1.15 -1.61; In -1.69 -1.30 1.05; O -0.03 -0.10 -2.42; O -1.00 2.24 -0.04; In -1.69 0.99 -1.65; O -1.40 0.51 2.20; O -2.79 0.24 -0.02; O 0.89 -2.63 -0.63; O 0.09 -2.04 2.01; O 2.58 0.15 -1.27; O 2.16 2.17 0.67; O -2.15 -2.38 -0.77; O 1.32 0.32 3.05; Ga 2.48 2.02 -1.20", "formation_energy_eV": {"r²SCAN": 4.07, "HSE06": 4.34, "DD-PBE0": 5.21, "HISS": 5.55, "HSE06, relaxed": 4.41}, "of_which_the_images'_correction_in_r²SCAN_eV": 0.37, "a_lower_form_one_hop_away": {"hop": "the vacancy moves", "barrier_in_r²SCAN_eV": 0.5, "formation_energy_eV": {"r²SCAN": 2.76, "HSE06": 3.05, "DD-PBE0": 3.92, "HISS": 4.22, "HSE06, relaxed": 3.1}}}, {"charge": "+1", "starting_structures": "4, of which 1 gave electrons to the conduction band", "trapped_electrons": {"of_the_highest_filled_level": "In with 5 O has 10% (and gains 0.23 e), In with 5 O has 7% (and gains 0.17 e), In with 5 O has 4% (and gains 0.08 e)", "closest_of_those_metals": "In–In at 3.31 Å, against 3.24 in the perfect film"}, "film's_change": {"furthest_move": "O by 0.94 Å", "move_over_0.5_Å": "2 O", "bonds_broken": "1 Zn–O", "bonds_made": "1 In–O and 1 Ga–O"}, "trapped_electrons'_Kohn–Sham_level_eV": {"r²SCAN": -0.07, "HSE06": -0.37, "DD-PBE0": -1.11, "HISS": -0.63, "HSE06, relaxed": -0.71}, "formation_energy_eV": {"r²SCAN": 4.21, "HSE06": 4.32, "DD-PBE0": 4.83, "HISS": 5.31, "HSE06, relaxed": 4.35}, "of_which_the_images'_correction_in_r²SCAN_eV": 0.1}, {"charge": "0", "starting_structures": "31", "trapped_electrons": {"of_the_highest_filled_level": "Ga with 3 O has 21% (and gains 0.77 e), In with 5 O has 10% (and gains 0.35 e)", "closest_of_those_metals": "Ga–In at 2.95 Å, against 3.72 in the perfect film"}, "film's_change": {"furthest_move": "O by 0.55 Å", "move_over_0.5_Å": "1 O and 1 In", "bonds_made": "1 In–O"}, "atoms_within_3.5_Å_xyz": "Ga 0.88 -0.69 -0.81; In 0.28 1.25 1.34; In -1.56 -1.26 0.94; O -0.12 -0.08 -2.37; In -1.72 1.04 -1.64; O -1.19 2.33 0.03; O -1.55 0.55 2.29; O -2.81 0.22 -0.04; O 1.00 -2.59 -0.70; O 2.49 0.11 -1.42; O 0.08 -2.19 2.06; O 2.24 2.20 0.65; O 1.27 0.19 3.03; O -2.13 -2.42 -0.83; Ga 2.49 1.99 -1.24", "trapped_electrons'_Kohn–Sham_level_eV": {"r²SCAN": -0.95, "HSE06": -1.6, "DD-PBE0": -2.46, "HISS": -2.19, "HSE06, relaxed": -1.64}, "formation_energy_eV": {"r²SCAN": 3.95, "HSE06": 3.73, "DD-PBE0": 3.8, "HISS": 4.24, "HSE06, relaxed": 3.73}, "a_lower_form_one_hop_away": {"hop": "the vacancy moves", "barrier_in_r²SCAN_eV": 1.52, "formation_energy_eV": {"r²SCAN": 3.78, "HSE06": 3.64, "DD-PBE0": 3.71, "HISS": 4.1, "HSE06, relaxed": 3.62}}}], "level_(+2/0)_from_the_conduction_edge_eV": {"r²SCAN": -0.06, "HSE06": -0.3, "DD-PBE0": -0.7, "HISS": -0.65, "HSE06, relaxed": -0.34}, "that_level_with_the_lower_forms_one_hop_away_eV": {"r²SCAN": 0.51, "HSE06": 0.29, "DD-PBE0": -0.11, "HISS": -0.06, "HSE06, relaxed": 0.26}, "stable_charge_at_the_conduction_edge,_before_any_hop": {"r²SCAN": "0", "HSE06": "0", "DD-PBE0": "0", "HISS": "0", "HSE06, relaxed": "0"}, "those_methods_agree_on_it": true, "levels_with_every_charge_at_the_chosen_site_eV": {"(+2/+1)": {"r²SCAN": 0.14, "HSE06": -0.02, "DD-PBE0": -0.38, "HISS": -0.24, "HSE06, relaxed": -0.06}, "(+1/0)": {"r²SCAN": -0.26, "HSE06": -0.59, "DD-PBE0": -1.03, "HISS": -1.07, "HSE06, relaxed": -0.62}}, "correlation_energy_U_there,_the_second_electron's_level_less_the_first's_eV": {"r²SCAN": -0.39, "HSE06": -0.57, "DD-PBE0": -0.65, "HISS": -0.83, "HSE06, relaxed": -0.56}, "notes": ["At charge +1, in r²SCAN and HSE06, the highest filled level lies over the conduction edge or within 0.6 eV of it, so in a larger cell the band may take its electrons.", "In r²SCAN, HSE06 and relaxed HSE06, the other charge is the stable one after that hop."], "note_on_the_runs": "A run of rough relaxations has up to four, with the time of all and the steps of the longest.", "run_times": ["rough r²SCAN relaxations of a search, in our DFT code, 9 runs (167 to 168 atoms): 52 to 421 s each on 4 vCPUs (AMD EPYC, Intel Xeon).", "relaxations with a learned potential, and not DFT, 2 runs (167 atoms): 6 to 10 s each on one shared H100.", "rough r²SCAN relaxations of a search, in our DFT code, 20 runs (167 to 168 atoms): 48 to 703 s each on 8 vCPUs (AMD EPYC, Intel Xeon).", "r²SCAN relaxation and single point, in our DFT code, 4 runs (167 to 168 atoms): 195 to 236 s each on 8 vCPUs (AMD EPYC).", "single points in HSE06, DD-PBE0, HISS, with the search for lower states, in our DFT code, 4 runs (167 to 168 atoms): 37 to 105 s each on one H200.", "HSE06 relaxation and single point, in our DFT code (167 atoms): 21 s on one H100.", "HSE06 relaxation and single point, in our DFT code, 3 runs (167 to 168 atoms): 19 to 54 s each on one H200.", "the molecule O₂ in each method, in our DFT code (2 atoms): 231 s on 8 vCPUs (AMD EPYC).", "r²SCAN force constants by finite differences, in our DFT code (168 atoms): 182 s on 8 vCPUs (AMD EPYC).", "r²SCAN relaxation and single point, in our DFT code (168 atoms): 12 s on one H200.", "single points in r²SCAN, HSE06, DD-PBE0, HISS, with the search for lower states, in our DFT code (168 atoms): 130 s on one H100.", "single points in HSE06, with the search for lower states, in our DFT code (168 atoms): 35 s on one H200."]}